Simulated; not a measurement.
{"formula": "Ag3SbBr2F6", "space_group": "C2/m", "property": "core-level binding energy in X-ray photoemission", "of": {"line": "Br 3d5/2"}, "method": {"name": "HSE06 without the valence electrons' spin–orbit coupling, with a core electron taken out of one atom in a supercell of 48 atoms, and the valence electrons relaxed (ΔSCF)", "program": "dft", "known_error": "In our tests without moments, this calculation in HSE06 put 15 measured lines of elements past Ti too low by 0.4 to 2.8 eV, so only differences between one element's crystals should be set against measurements."}, "notes": ["The hole leaves the supercell charged. The DFT code adds 0.60 eV for its periodic images, with the electrons' permittivity of 2.9 to 3.4 that it gives in r²SCAN.", "Counted from the valence band's top, an energy tells as much of that top as of the atom's charge, and a spectrum that is counted from the Fermi level would lie higher.", "The energies are the calculation's own, with no measured line to set their scale. In the supercell, the DFT code's search for a lower state of the electrons was off. Satellites, vibrations and surfaces are left out.", "The remaining notes are on the crystal's structure and ground state.", "r²SCAN puts Cu's and Ag's filled d levels too high, so such a compound's gap is typically 1 to 2 eV too narrow, and can close."], "values": {"binding_energy_from_the_valence_band_top_eV": 67.01, "counted_from": "the valence band's top"}, "structure": {"cell": {"a": 13.752, "b": 7.054, "c": 4.722, "beta": 92.15}, "sites": [["Ag", "2a", 0, 0, 0], ["Ag", "4f", 0.25, 0.25, 0.5], ["Sb", "2d", 0, 0.5, 0.5], ["Br", "4i", 0.1865, 0, 0.1392], ["F", "4i", 0.3896, 0, 0.7284], ["F", "8j", 0.0602, 0.3072, 0.7266]], "relaxed_in": "r²SCAN", "starting_structure": "a calculated one from the Alexandria database"}, "ground_state": {"method": "r²SCAN", "program": "dft", "energy_above_hull_meV_per_atom": 2, "magnetic_order": "none"}, "notes_on_the_results": {"notes": ["The same calculation in plain r²SCAN gives 68.78 eV. Part of that difference is the core's own, and alike in all of the element's crystals."]}, "run_times": {"this_property": ["HSE06 single point (12 atoms, 48 k-points): 27 s on 16 vCPUs (Intel Xeon).", "r²SCAN DFPT permittivity and Born charges with their ground state (12 atoms, 90 k-points, further k-points of its own for the field's response): 2.5 min on 16 vCPUs (Intel Xeon).", "pydefect, image-charge correction: 2 s on 4 vCPUs (AMD EPYC).", "HSE06 ΔSCF core-level binding energy from a ground state and a spin-polarised core-hole run (48 atoms, 12 k-points): 25 min on 32 vCPUs (Intel Xeon).", "r²SCAN single point (12 atoms, 48 k-points): 12 s on 4 vCPUs (Intel Xeon).", "r²SCAN ΔSCF core-level binding energy from a ground state and a spin-polarised core-hole run (48 atoms, 12 k-points): 2.1 min on 16 vCPUs (Intel Xeon).", "Together these used 15 vCPU-hours."]}}